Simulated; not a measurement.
{"formula": "BaCuP2", "space_group": "Cmcm", "property": "electric field gradients and quadrupole couplings", "method": {"name": "r²SCAN", "program": "dft", "known_error": "In our tests on 74 crystals, 83 quadrupole couplings of various elements lay typically 10% from the measured ones, and within 25% four times in five, though small ones can be far off."}, "notes": ["The gradients are for atoms at rest. Vzz is the tensor's principal value of largest size. A coupling is the size of eQVzz/h, for the isotope's tabulated quadrupole moment Q (Stone, IAEA, INDC(NDS)-0833, 2021). A site's number counts its element's sites in the structure's order."], "caution": "Some of these results are doubtful; see the notes after them.", "structure": {"cell": {"a": 4.69, "b": 16.43, "c": 4.254}, "sites": [["Ba", "4c", 0, 0.1039, 0.25], ["Cu", "4c", 0, 0.3117, 0.25], ["P", "4c", 0, 0.4663, 0.25], ["P", "4c", 0, 0.751, 0.25]], "relaxed_in": "r²SCAN", "starting_structure": "a calculated one from the Alexandria database"}, "values": {"sites": {"Ba": {"Vzz_1e21_V_per_m2": -1.74, "asymmetry": 0.15, "isotope": "137Ba", "quadrupole_coupling_size_MHz": 9.94, "highest_NQR_line_MHz": 4.99}, "Cu": {"Vzz_1e21_V_per_m2": 1.6, "asymmetry": 0.51, "Vzz_axis": "along a", "isotope": "63Cu", "quadrupole_coupling_size_MHz": 8.5, "highest_NQR_line_MHz": 4.43}, "P1": {"Vzz_1e21_V_per_m2": 12.3, "asymmetry": 0.61}, "P2": {"Vzz_1e21_V_per_m2": -8.56, "asymmetry": 0.77}}}, "ground_state": {"method": "r²SCAN", "program": "dft", "energy_above_hull_meV_per_atom": 102, "magnetic_order": "none"}, "notes_on_the_results": {"notes": ["At Cu, a coarser mesh of k-points changes the gradient by 9%.", "By Löwdin's projections, Cu's d orbitals hold 9.67 electrons, and dxy + dx²−y² − (dxz + dyz)/2 − dz² is +0.01, with z along the axis of Vzz. These counts move charge from anions to cations, so they compare only between sites with like neighbours, and to about 0.03 electron. A positive imbalance makes Vzz more positive, but uneven p orbitals, which aren't counted, often outweigh it.", "At Ba, P1 and P2, a coarser mesh of k-points may change the gradient by up to a quarter, or by 0.04 × 10²¹ V/m² where it is small."]}, "run_times": {"this_property": ["r²SCAN single point with electric field gradients, 2 runs (8 atoms): 12 s (1,188 k-points) and 16 s (2,376 k-points) on 16 vCPUs (AMD EPYC).", "r²SCAN single point (8 atoms, 576 k-points): 27 s on 4 vCPUs (AMD EPYC).", "Together these used 9.3 vCPU-minutes."]}}